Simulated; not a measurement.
{"formula": "Ra2ScReO6", "space_group": "Fm-3m", "property": "relaxed structure and formation energy", "method": {"name": "r²SCAN", "program": "dft", "known_error": "On oxides and halides in our tests, it missed measured formation enthalpies by 0.07 eV per atom and volumes by 1% on average."}, "notes": ["A learned potential took the relaxation's first steps, and DFT finished it. No distortion of lower symmetry was looked for, except any that an order of spins or orbitals brings, so the crystal may be unstable against one.", "The values with spin–orbit coupling rest on a further run, with no atom moved and the spins started along c. All the others leave it out.", "The hull is built from a list of measured and predicted phases of these elements, in the same method. Most of those were relaxed by a learned potential and then loosely by DFT, which in a few left the potential's cell as it was.", "In our tests the cohesive energies of 22 transition metals missed by 0.4 eV per atom on average, and a compound carries its elements' errors in proportion.", "The states at the Fermi level are averaged over about 0.1 eV.", "The formation energy is relative to bcc Ra, hcp Sc (ferromagnetic in r²SCAN, unlike the real metal; the moments lower that metal by about 40 meV per Sc atom), hcp Re and O₂ molecules.", "Our list of phases has no other structure of this formula, so none was compared.", "Nearly all the compounds of Ra from which the hull is built are copies of like elements' compounds, so a missing competing phase is likelier than usual.", "Radium has no stable isotope, so this crystal is radioactive.", "Without a U, r²SCAN can turn an insulating oxide or halide with moments into a metal.", "The magnetic orders were compared without spin–orbit coupling, which is strong on Re, and can change which is lowest.", "r²SCAN can give a metal moments that are too large, or that the real one lacks, and can choose the wrong order."], "caution": "Some of these results are doubtful; see the notes after them.", "values": {"formation_energy_eV_per_atom": -2.847, "energy_above_hull_meV_per_atom": 0, "cohesive_energy_eV_per_atom": 6.0, "band_gap_eV": 0.0, "states_at_fermi_level_per_eV_per_atom": 0.41, "unenhanced_sommerfeld_coefficient_mJ_per_K2_per_mol_of_atoms": 0.97, "density_g_per_cm3": 9.17, "volume_Å3_per_atom": 14.11, "magnetic_order": "antiferromagnetic", "kind_of_order_is_decided_in_this_method": true, "net_moment_μB_per_formula_unit": 0.0, "formation_energy_with_spin_orbit_eV_per_atom": -2.842, "band_gap_with_spin_orbit_eV": 0.0, "states_at_fermi_level_with_spin_orbit_per_eV_per_atom": 0.37, "dimensions_of_bonding": 3, "is_polar": false, "nearest_neighbours_Å": {"Re–O": 1.99, "Sc–O": 2.15, "Ra–O": 2.92}, "neighbours": {"Ra": "12 O at 2.92 Å [RaO₁₂ cuboctahedron]", "Sc": "6 O at 2.15 Å [ScO₆ octahedron]", "Re": "6 O at 1.99 Å [ReO₆ octahedron]", "O": "1 Re at 1.99 Å, 1 Sc at 2.15 Å (Re–O–Sc 180°) and 4 Ra at 2.92 Å"}, "shortest_distances_of_other_pairs_Å": {"Ra–Sc": 3.58, "Ra–Re": 3.58}, "lowest_mixture_of_other_formulas": [{"formula": "Ra2ReO5", "space_group": "Pnma", "share_of_atoms": 0.667, "formation_energy_eV_per_atom": -2.497, "structure_is_by_analogy": true}, {"formula": "Ra3Sc4O9", "space_group": "R-3m", "share_of_atoms": 0.178, "formation_energy_eV_per_atom": -3.443, "structure_is_by_analogy": true}, {"formula": "Sc2O3", "space_group": "Ia-3", "share_of_atoms": 0.139, "formation_energy_eV_per_atom": -3.857, "structure_is_from": "the Materials Project"}, {"formula": "Re", "share_of_atoms": 0.017}], "energy_above_that_mixture_meV_per_atom": -34}, "structure": {"cell": {"a": 8.264}, "sites": [["Ra", "8c", 0.25, 0.25, 0.25], ["Sc", "4a", 0, 0, 0], ["Re", "4b", 0.5, 0.5, 0.5], ["O", "24e", 0.2598, 0, 0]], "relaxed_in": "r²SCAN", "before_relaxation": {"source": "a guess, made by putting other elements into another crystal's structure, with its cell estimated from like compounds, by learned potentials and a fit to DFT's volumes", "space_group": "Fm-3m", "cell": {"a": 8.269}, "sites": [["Ra", "8c", 0.25, 0.25, 0.25], ["Sc", "4a", 0, 0, 0], ["Re", "4b", 0.5, 0.5, 0.5], ["O", "24e", 0.2593, 0, 0]]}}, "notes_on_the_results": {"notes": ["Through its 12 O, Ra shares faces with 6 Ra, 4 Sc and 4 Re, and corners with 12 Ra. Through its 6 O, Sc shares faces with 8 Ra, and corners with 6 Re. Through its 6 O, Re shares faces with 8 Ra, and corners with 6 Sc.", "The relaxed crystal is itself among the listed phases, one built by analogy with a form of Ba₂ScReO₆.", "The Re ions lie on a symmetry axis and, by a rough count from the net moment, may have their d level partly filled. Uniform strains that split it led to no clearly lower state, but no run started from a Jahn–Teller distortion that alternates from ion to ion. So r²SCAN could have missed a gap that needs such a distortion, or an order of the orbitals or charges."]}, "run_times": {"relaxation_and_ground_state": ["The learned potential PET-MAD, first guess at the structure, which DFT may not use (10 atoms): 8 s on 4 vCPUs (Intel Xeon).", "r²SCAN single point, 13 runs: from 3 s (10 atoms, 5×5×5 k-mesh, light settings) to 65 s (20 atoms, 64 k-points, spin-polarised, light settings) on 4 vCPUs, summing to 5.8 min.", "r²SCAN single point, 4 runs (20 atoms, spin-polarised): from 16 s (49 k-points, light settings) to 34 s (288 k-points) on 16 vCPUs, summing to 1.7 min.", "r²SCAN relaxation, 4 runs (spin-polarised): from 16 s (10 atoms, 7×7×7 k-mesh, 5 steps) to 5.1 min (20 atoms, 150 k-points, 10 steps) on 16 vCPUs, summing to 8.5 min.", "r²SCAN single point with band energies (20 atoms, 392 k-points, bands at 98 k-points, spin-polarised): 25 s on 16 vCPUs (AMD EPYC).", "r²SCAN single point with density of states (20 atoms, 64 k-points, 512-point k-mesh for the density of states, spin-polarised): 25 s on 16 vCPUs (Intel Xeon).", "r²SCAN+SOC single point with density of states (20 atoms, 64 k-points, 512-point k-mesh for the density of states): 5.5 min on 16 vCPUs (AMD EPYC).", "Together these used 4.8 vCPU-hours."]}}